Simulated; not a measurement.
{"formula": "BaAgAmSe3", "space_group": "Cmcm", "property": "band gap", "method": {"name": "HSE06, without phonons or spin–orbit coupling", "program": "our DFT code", "known_error": "We have no test on such magnets, and in our tests on four magnetic dioxides of actinides HSE06 missed the measured gap by 0.3 eV on average."}, "notes": ["The least direct gap is taken within one spin.", "With americium this gap may depend on the code: in our one test, of its diiodide, VASP's was 0.4 eV narrower than our DFT code's.", "HSE06's band edges were sought on its k-mesh, at points where the ground state's bands lie at or near their edges, and where its own levels pointed to a narrower gap. So a place that symmetry doesn't fix is usually taken from those bands, and is only rough.", "HSE06 with spin–orbit coupling isn't set up here for magnets.", "Spin–orbit coupling, which is left out, splits a partly filled f shell, and may change this gap markedly.", "Coordinates of k are in the reciprocal axes of the conventional cell.", "The remaining notes are on the crystal's structure and ground state.", "Nearly all the compounds of Am from which the hull is built are copies of like elements' compounds, so a missing competing phase is likelier than usual.", "A partly filled 5f shell has several states in r²SCAN, and a calculation can end in one that is up to 0.1 eV per atom above the lowest, with another gap and another ranking of the magnetic orders. In our tests against measurement, r²SCAN bound trivalent americium too weakly, by about 0.8 eV for each Am atom, and tetravalent by 0.4. So it can make americium divalent where it really isn't.", "The ground state's moments on americium are the spins alone, without the orbital moments that spin–orbit coupling brings. In trivalent americium, the usual kind, the orbital moment cancels the spin, so americium may really have no moment.", "r²SCAN puts the filled 5f levels of americium too high and the empty ones too low, which can close a gap, and then makes its magnetic order unreliable.", "r²SCAN+rVV10 can give a metal moments that are too large, or that the real one lacks, and can choose the wrong order."], "values": {"band_gap_eV": 0.72, "gap_type": "indirect", "valence_top_at": "Γ", "conduction_bottom_at": "near k = (0.44, 0, 0)", "least_direct_gap_eV": 1.09, "least_direct_gap_at": "Γ", "band_gap_with_spin_orbit_eV": null}, "structure": {"cell": {"a": 4.32, "b": 14.1, "c": 10.77}, "sites": [["Ag", "4c", 0, 0.4701, 0.25], ["Ba", "4c", 0, 0.7499, 0.25], ["Am", "4a", 0, 0, 0], ["Se", "4c", 0, 0.08, 0.25], ["Se", "8f", 0, 0.3616, 0.0523]], "relaxed_in": "r²SCAN+rVV10", "starting_structure": "a guess, made by putting other elements into another crystal's structure, with its cell estimated from like compounds, by learned potentials and a fit to DFT's volumes"}, "ground_state": {"method": "r²SCAN+rVV10", "program": "our DFT code", "energy_above_hull_meV_per_atom": 0, "band_gap_eV": 0.0, "band_gap_with_spin_orbit_eV": 0.0, "magnetic_order": "ferromagnetic"}, "notes_on_the_results": {"notes": ["Both edges belong to the majority spin.", "The structure was relaxed as a metal's, since r²SCAN+rVV10 leaves it no gap."]}, "run_times": {"this_property": ["Our DFT code, HSE06 single point with band energies (12 atoms, 81 k-points, bands at 11 k-points, spin-polarised): 17 min on 16 vCPUs (AMD EPYC).", "Our DFT code, HSE06 single point with band energies (12 atoms, 81 k-points, bands at 11 k-points, spin-polarised): 15 min on 32 vCPUs (Intel Xeon).", "Our DFT code, PBEsol+U single point, 2 runs (12 atoms, 10 k-points, spin-polarised): 36 s to 5.5 min each on 4 vCPUs (Intel Xeon).", "Our DFT code, PBEsol+U search for the lowest filling of the orbitals (12 atoms, 10 k-points, spin-polarised, light settings): 5.6 min on 4 vCPUs (Intel Xeon).", "Together these used 13 vCPU-hours."]}}